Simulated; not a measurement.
{"formula": "TiCoIn", "space_group": "P-62m", "property": "plasma frequency and Fermi velocity", "method": {"name": "r²SCAN", "program": "The DFT code and BoltzTraP2 26.3.1", "known_error": "In our tests on 28 metals, its plasma frequencies missed the measured ones by 13% in the median and were mostly too high, most of all in the magnets Fe and FeSn, at 1.7 and 2.6 times the measured."}, "notes": ["BoltzTraP2 interpolated the bands from 435 irreducible k-points. The sums over the Fermi surface are at 300 K, without spin–orbit coupling. The plasma frequency is Drude's, unscreened. All electrons are taken to have one mean free path λ, which isn't calculated. Correlations that make electrons heavier are left out.", "These are the figures of the magnetic order that is given, and can change much with that order.", "The remaining notes are on the crystal's structure and ground state.", "r²SCAN puts the magnetic metals Cr, Fe and Co too low in energy beside many of their compounds, so one that has been made can seem unstable, most of all where that element is among its competing phases.", "r²SCAN can give a metal moments that are too large, or that the real one lacks, and can choose the wrong order."], "caution": "The crystal's structure or ground state is in some doubt; see the notes after the results.", "values": {"plasma_frequency_eV": 1.78, "rms_fermi_velocity_1e5_m_per_s": 1.78, "resistivity_times_mean_free_path_1e-16_ohm_m2": 30.2, "lowest_plasma_frequency_eV": 1.39, "highest_plasma_frequency_eV": 2.38, "resistivity_times_mean_free_path_along_best_axis_1e-16_ohm_m2": 17.7, "resistivity_times_mean_free_path_along_worst_axis_1e-16_ohm_m2": 46.8, "spin_polarisation_of_current_percent": 13}, "structure": {"cell": {"a": 7.261, "c": 3.106}, "sites": [["Ti", "3f", 0.3876, 0, 0], ["Co", "1a", 0, 0, 0], ["Co", "2d", "1/3", "2/3", 0.5], ["In", "3g", 0.7197, 0, 0.5]], "relaxed_in": "r²SCAN", "starting_structure": "a guess, made by putting other elements into a known structure and scaling its cell"}, "ground_state": {"method": "r²SCAN", "program": "dft", "energy_above_hull_meV_per_atom": 161, "magnetic_order": "ferrimagnetic", "kind_of_order_is_decided_in_this_method": false}, "notes_on_the_results": {"notes": ["The plasma frequency is 1.39 eV in the ab plane and 2.38 along c, with a root mean square of 1.78.", "The resistivity times λ is 46.8 × 10⁻¹⁶ Ω m² in the ab plane and 17.7 along c, with a harmonic mean of 30.2.", "The mean plasma frequency is 1.34 eV for the majority spin and 1.17 eV for the minority spin, which add in squares. In these sums the two spins have 0.34 and 0.26 states per eV and atom, with root-mean-square velocities of 1.78 and 1.78 × 10⁵ m/s. With one relaxation time, the current's spin polarisation is 13%, in favour of the majority spin.", "The remaining notes are on the crystal's structure and ground state.", "The magnetic order is undecided, since most of the net moment is that of Co spins, alone or in chains or layers, on which the other spins' couplings largely cancel, and no order was obtained that differs only in that these alternate."]}, "run_times": {"this_property": ["r²SCAN single point with band energies, 5 runs (9 atoms, 784 k-points, spin-polarised): from 23 s (bands at 72 k-points) to 39 s (bands at 320 k-points) on 16 vCPUs (AMD EPYC), summing to 2.7 min.", "BoltzTraP2, band interpolation and Boltzmann transport, 3 runs (9 atoms): from 4 s (9 bands, 72 irreducible k-points) to 6 s (9 bands, 435 irreducible k-points) on 4 vCPUs (AMD EPYC), summing to 15 s.", "Together these used 45 vCPU-minutes."]}}